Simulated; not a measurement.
{"formula": "BaAg2O3", "space_group": "Pmmn", "property": "phonon spectrum", "method": {"name": "harmonic phonons by finite displacements in r²SCAN", "program": "Our DFT code for the forces and phonopy 4.13 for the interpolation, with our own scripts for the force constants and sums", "known_error": "In our tests of r²SCAN, 11 of 136 crystals with a measured structure had an imaginary mode, and in 7 crystals whose lowest mode was at 20i to 73i cm⁻¹, VASP's lay within 9 cm⁻¹ of it."}, "notes": ["The force constants are from frozen waves at 8 distinct wavevectors, on a superlattice that is at least 7 Å across.", "The electrons are smeared by 0.15 eV, which weakens any anomaly that comes from the Fermi surface.", "The zone's boundary is listed only where a wave doubles the cell.", "In a metal an imaginary mode can depend on the functional: in our test on a compound without moments, one of about 70i cm⁻¹ in r²SCAN was a real 75 in PBEsol.", "The k-points can move a metal's low modes far: in our tests a denser mesh raised one by half in one metal, and made a large imaginary one real in another.", "The dispersion's lines are in the reciprocal axes of the conventional cell, and run from Γ up to the wave that doubles the primitive cell. A point with * is interpolated, which is least sure for the lowest branches, and can make a real mode imaginary. On a superlattice under 10 Å across, a low mode with * can be off by half or more, as one was in our test of HfVGe.", "A negative frequency is an imaginary one.", "Wavevectors q are in the reciprocal axes of the conventional cell."], "caution": "Some of these results are doubtful; see the notes after them.", "structure": {"origin_choice": 2, "cell": {"a": 4.383, "b": 12.164, "c": 3.841}, "sites": [["Ag", "4e", 0.25, 0.5846, 0.0676], ["Ba", "2a", 0.25, 0.25, 0.4161], ["O", "2b", 0.25, 0.75, 0.2016], ["O", "4e", 0.25, 0.0831, 0.9424]], "relaxed_in": "r²SCAN", "starting_structure": "a calculated one from the Alexandria database"}, "values": {"has_imaginary_modes": true, "most_imaginary_frequency_cm-1": -227, "most_imaginary_at": "q = (1/2, 0, 0)", "highest_frequency_cm-1": 535, "optical_frequencies_at_gamma_cm-1": [35, 63, 66, 79, 84, 99, 99, 100, 106, 117, 122, 141, 143, 153, 177, 208, 218, 232, 235, 253, 254, 263, 273, 397, 405, 432, 433, 444, 446, 454, 469, 527, 528], "frequencies_at_zone_boundary_cm-1": {"q = (1/2, 0, 0)": [-227, -227, -27, -27, 59, 59, 70, 70, 80, 80, 93, 93, 104, 104, 130, 130, 165, 165, 175, 175, 186, 186, 192, 192, 205, 205, 253, 253, 288, 288, 377, 377, 459, 459, 519, 519], "q = (1/2, 1/2, 1/2)": [-225, -225, 53, 53, 78, 78, 86, 86, 99, 99, 105, 105, 118, 118, 123, 123, 153, 153, 189, 189, 195, 195, 203, 203, 230, 230, 261, 261, 264, 264, 381, 381, 419, 419, 518, 518], "q = (1/2, 1/2, 0)": [-222, -222, -22, -22, 56, 56, 70, 70, 81, 81, 90, 90, 103, 103, 134, 134, 168, 168, 183, 183, 185, 185, 192, 192, 197, 197, 256, 256, 280, 280, 408, 408, 424, 424, 527, 527], "q = (1/2, 0, 1/2)": [-221, -221, 55, 55, 73, 73, 88, 88, 96, 96, 106, 106, 117, 117, 122, 122, 149, 149, 190, 190, 194, 194, 212, 212, 218, 218, 261, 261, 269, 269, 384, 384, 413, 413, 519, 519], "q = (0, 1/2, 0)": [18, 18, 36, 36, 61, 61, 83, 83, 97, 97, 99, 99, 117, 117, 142, 142, 164, 164, 222, 222, 227, 227, 253, 253, 264, 264, 418, 418, 432, 432, 439, 439, 445, 445, 535, 535], "q = (0, 0, 1/2)": [23, 50, 57, 64, 66, 66, 73, 76, 77, 78, 99, 103, 116, 130, 141, 155, 166, 201, 242, 249, 255, 270, 273, 276, 308, 330, 404, 414, 418, 429, 432, 433, 443, 446, 527, 528], "q = (0, 1/2, 1/2)": [39, 39, 57, 57, 70, 70, 75, 75, 78, 78, 101, 101, 127, 127, 136, 136, 191, 191, 243, 243, 264, 264, 275, 275, 321, 321, 400, 400, 432, 432, 433, 433, 444, 444, 526, 526]}, "dispersion_cm-1": {"(ζ, 0, 0)": {"ζ = 0": [0, 0, 0, 35, 63, 66, 79, 84, 99, 99, 100, 106, 117, 122, 141, 143, 153, 177, 208, 218, 232, 235, 253, 254, 263, 273, 397, 405, 432, 433, 444, 446, 454, 469, 527, 528], "ζ = 1/4*": [22, 23, 33, 39, 44, 70, 71, 79, 90, 92, 94, 98, 105, 113, 117, 144, 150, 178, 191, 197, 213, 216, 251, 259, 264, 275, 276, 301, 331, 351, 401, 403, 454, 464, 524, 525], "ζ = 1/2": [-227, -227, -27, -27, 59, 59, 70, 70, 80, 80, 93, 93, 104, 104, 130, 130, 165, 165, 175, 175, 186, 186, 192, 192, 205, 205, 253, 253, 288, 288, 377, 377, 459, 459, 519, 519]}, "(0, ζ, 0)": {"ζ = 0": [0, 0, 0, 35, 63, 66, 79, 84, 99, 99, 100, 106, 117, 122, 141, 143, 153, 177, 208, 218, 232, 235, 253, 254, 263, 273, 397, 405, 432, 433, 444, 446, 454, 469, 527, 528], "ζ = 1/4*": [9, 18, 20, 40, 52, 71, 78, 87, 94, 99, 100, 103, 117, 119, 141, 143, 156, 173, 214, 219, 230, 234, 253, 254, 263, 269, 403, 413, 432, 433, 444, 445, 446, 459, 531, 532], "ζ = 1/2": [18, 18, 36, 36, 61, 61, 83, 83, 97, 97, 99, 99, 117, 117, 142, 142, 164, 164, 222, 222, 227, 227, 253, 253, 264, 264, 418, 418, 432, 432, 439, 439, 445, 445, 535, 535]}, "(0, 0, ζ)": {"ζ = 0": [0, 0, 0, 35, 63, 66, 79, 84, 99, 99, 100, 106, 117, 122, 141, 143, 153, 177, 208, 218, 232, 235, 253, 254, 263, 273, 397, 405, 432, 433, 444, 446, 454, 469, 527, 528], "ζ = 1/4*": [29, 31, 50, 53, 57, 63, 78, 78, 85, 94, 101, 105, 110, 135, 142, 150, 154, 195, 224, 236, 246, 252, 263, 266, 282, 302, 401, 410, 432, 433, 435, 444, 446, 450, 527, 528], "ζ = 1/2": [23, 50, 57, 64, 66, 66, 73, 76, 77, 78, 99, 103, 116, 130, 141, 155, 166, 201, 242, 249, 255, 270, 273, 276, 308, 330, 404, 414, 418, 429, 432, 433, 443, 446, 527, 528]}}, "density_of_states": {"bin_width_cm-1": 40, "percent_of_modes": [4, 14, 17, 8, 8, 9, 11, 4, 1, 4, 9, 2, 1, 5], "percent_imaginary": 2.7}, "mean_frequency_cm-1": null, "zero_point_energy_meV_per_atom": null, "vibrational_entropy_J_per_K_mol_atoms": null, "isochoric_heat_capacity_J_per_K_mol_atoms": null}, "ground_state": {"method": "r²SCAN", "program": "our DFT code", "energy_above_hull_meV_per_atom": 74, "magnetic_order": "none"}, "notes_on_the_results": {"notes": ["The imaginary modes weren't calculated again with more k-points, although too few can make one where the bands are steep.", "There are imaginary modes at 4 of the 8 wavevectors that were calculated. The lowest calculated mode is 227i cm⁻¹ at q = (1/2, 0, 0). It has 98% of its kinetic energy on O, and moves the atoms mostly along a. O moves furthest. So the crystal, as calculated, would distort at 0 K, unless zero-point motion prevents it. Heat can make such a structure stable, which harmonic phonons can't show.", "The sums over the modes don't count as values, since they need every mode to be real. With every imaginary mode, which is 2.7% of all, taken as a real one of the same size, the sums over the zone give a mean frequency of 214 cm⁻¹, a zero-point energy of 39.9 meV per atom, and at 298 K an entropy of 32.0 and a heat capacity of 22.2 J/(K·mol of atoms). The lowest gap in the spectrum runs from 469 to 518 cm⁻¹.", "It's calculated as a metal, without LO–TO splitting, so if the real crystal has a gap, the top of each band of modes may be too low.", "The remaining notes are on the crystal's structure and ground state.", "The crystal's relaxation moved far from the starting structure.", "By the formula's charges, there are holes on its Ag or its anions, which r²SCAN may spread too far. So the real crystal may have moments or a gap, as most other salts with such holes do in our calculations."]}, "run_times": {"this_property": ["Our DFT code, r²SCAN single point (12 atoms, 288 k-points): 41 s on 4 vCPUs (Intel Xeon).", "Our DFT code, r²SCAN single point, 50 runs: from 9 s (12 atoms, 288 k-points) to 48 s (24 atoms, 144 k-points) on 16 vCPUs (AMD EPYC), summing to 28 min.", "phonopy, phonon spectrum and thermal properties from given force constants (12 atoms): 2 s on 4 vCPUs (AMD EPYC).", "phonopy, phonon density of states from given force constants (12 atoms): 2 s on 4 vCPUs (AMD EPYC).", "phonopy, phonon dispersion from given force constants (12 atoms): 1 s on 4 vCPUs (Intel Xeon).", "Together these used 7.4 vCPU-hours."]}}